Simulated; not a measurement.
{"formula": "Ba3Mn2ScO9", "space_group": "P-3m1", "property": "relaxed structure and formation energy", "method": {"name": "r²SCAN+U (U = 1.7 eV on Mn)", "program": "dft", "known_error": "On oxides and halides with a U in our tests, it missed measured formation enthalpies by 0.03 eV per atom and volumes by 1% on average. Its competing phases and elements may have used any of our builds. Put on one zero, their energies agreed within 0.13 meV per atom in nine of ten, but about one magnetic run in fifty ended in another state."}, "notes": ["A learned potential took the relaxation's first steps, and DFT finished it. No distortion of lower symmetry was looked for, except any that an order of spins or orbitals brings, so the crystal may be unstable against one.", "The hull is built from a list of measured and predicted phases of these elements, in the same method. Most of those were relaxed by a learned potential and then loosely by DFT, which in a few left the potential's cell as it was.", "The energies of the metals with a U, and of O₂, F₂ and Cl₂, each have a shift that is fitted to measured formation enthalpies.", "The states at the Fermi level are averaged over about 0.1 eV.", "A label such as Ba1 counts that element's sites, in the structure's order.", "The formation energy is relative to bcc Ba, Mn's fitted energy, hcp Sc (ferromagnetic in r²SCAN, unlike the real metal; the moments lower that metal by about 40 meV per Sc atom) and O₂'s fitted energy.", "r²SCAN+U can choose the wrong magnetic order, or give one to a crystal that really has none."], "caution": "Some of these results are doubtful; see the notes after them.", "values": {"formation_energy_eV_per_atom": -2.718, "energy_above_hull_meV_per_atom": 63, "band_gap_eV": 0.0, "states_at_fermi_level_per_eV_per_atom": 0.3, "unenhanced_sommerfeld_coefficient_mJ_per_K2_per_mol_of_atoms": 0.72, "density_g_per_cm3": 6.17, "volume_Å3_per_atom": 12.76, "magnetic_order": "ferromagnetic", "kind_of_order_is_decided_in_this_method": false, "net_moment_μB_per_formula_unit": 7.0, "dimensions_of_bonding": 3, "is_polar": false, "nearest_neighbours_Å": {"Mn–O": 1.87, "Sc–O": 2.11, "Ba–O": 2.8}, "neighbours": {"Ba1": "12 O at 2.82 Å [BaO₁₂ cuboctahedron]", "Ba2": "12 O (3 at 2.80, 6 at 2.82 and 3 at 2.87 Å) [BaO₁₂ cuboctahedron]", "Mn": "6 O (3 at 1.87 and 3 at 2.01 Å) [MnO₆ octahedron]", "Sc": "6 O at 2.11 Å [ScO₆ octahedron]", "O1": "2 Mn at 2.01 Å (180° apart) and 4 Ba (2 at 2.80 and 2 at 2.82 Å)", "O2": "1 Mn at 1.87 Å, 1 Sc at 2.11 Å (Mn–O–Sc 179°) and 4 Ba (3 at 2.82 and 1 at 2.87 Å)"}, "shortest_distances_of_other_pairs_Å": {"Ba–Mn": 3.44, "Ba–Sc": 3.47, "Ba–Ba": 3.98, "Mn–Sc": 3.98}, "lowest_mixture_of_other_formulas": [{"formula": "Ba4Mn3ScO12", "space_group": "R-3m", "share_of_atoms": 0.889, "formation_energy_eV_per_atom": -2.724, "structure_is_by_analogy": true}, {"formula": "BaSc2O4", "space_group": "C2/c", "share_of_atoms": 0.078, "formation_energy_eV_per_atom": -3.687, "structure_is_from": "the Materials Project"}, {"formula": "BaO2", "space_group": "I4/mmm", "share_of_atoms": 0.033, "formation_energy_eV_per_atom": -2.186, "structure_is_from": "the Materials Project"}], "energy_above_that_mixture_meV_per_atom": 63}, "structure": {"cell": {"a": 5.645, "c": 6.934}, "sites": [["Ba", "1a", 0, 0, 0], ["Ba", "2d", "1/3", "2/3", 0.3287], ["Mn", "2d", "1/3", "2/3", 0.8301], ["Sc", "1b", 0, 0, 0.5], ["O", "3e", 0.5, 0, 0], ["O", "6i", 0.1752, 0.8248, 0.6777]], "relaxed_in": "r²SCAN+U (U = 1.7 eV on Mn)", "before_relaxation": {"source": "a calculated one from the Alexandria database", "space_group": "P-3m1", "cell": {"a": 5.726, "c": 7.03}, "sites": [["Ba", "1a", 0, 0, 0], ["Ba", "2d", "1/3", "2/3", 0.3284], ["Mn", "2d", "1/3", "2/3", 0.8306], ["Sc", "1b", 0, 0, 0.5], ["O", "3e", 0.5, 0, 0], ["O", "6i", 0.1741, 0.8259, 0.6766]]}}, "notes_on_the_results": {"notes": ["Another state ties with parallel spins, which are shown by convention.", "Through its 12 O, Ba1 shares faces with 6 Ba, 6 Mn and 2 Sc, and corners with 12 Ba. Through its 12 O, Ba2 shares faces with 6 Ba, 5 Mn and 3 Sc, and corners with 12 Ba. Through its 6 O, Mn shares faces with 8 Ba, and corners with 3 Mn (Mn–O–Mn 180°) and 3 Sc. Through its 6 O, Sc shares faces with 8 Ba, and corners with 6 Mn.", "Another structure of this formula, one built by analogy with a form of Ba₃ErMn₂O₉, in space group P6_3/mmc, lies 58 meV per atom below the crystal. That structure has a formation energy of −2.776 eV per atom and 13.2 Å³ per atom, and is listed with 30 atoms in its primitive cell. On its own mesh of k-points, that structure's gap is zero in r²SCAN+U (a full calculation may find another magnetic order, and a gap that differs by about 1 eV).", "The magnetic order is undecided, since the lowest states are too close to rank with confidence.", "Occupations of the d shells' natural orbitals, out of 1 for each spin, with U = 1.7 eV on Mn: Mn, majority 0.99 × 3, 0.47 × 2 and minority 0.31 × 2, 0.15 × 3.", "The electrons with a U may settle in several states, and this is the lowest that a search found in this cell.", "Its Fermi level lies about 0.3 eV below a gap of about 1.2 eV, with 1 hole between them for every 15 atoms.", "The crystal comes out as a metal with its U, which suits insulators: a U favours moments, and an order of charges or orbitals that would open a gap can be missed."]}, "run_times": {"relaxation_and_ground_state": ["The learned potential PET-OMat, first guess at the structure, which DFT may not use (15 atoms): 6 s on 4 vCPUs (AMD EPYC).", "r²SCAN+U single point, 21 runs (15 atoms): from 8 s (36 k-points, spin-polarised, light settings) to 69 s (4×4×4 k-mesh, spin-polarised) on 4 vCPUs (Intel Xeon), summing to 11 min.", "r²SCAN+U single point, 21 runs (spin-polarised): from 10 s (15 atoms, 100 k-points, light settings) to 5.2 min (60 atoms, 288 k-points) on 16 vCPUs (Intel Xeon), summing to 20 min.", "r²SCAN+U search for the lowest filling of the orbitals, 2 runs (15 atoms, 18 k-points, spin-polarised, light settings): 18 to 33 s each on 4 vCPUs (Intel Xeon).", "r²SCAN+U relaxation, 4 runs (spin-polarised): from 21 s (15 atoms, 288 k-points, 5 steps) to 6.2 min (60 atoms, 60 k-points, 8 steps) on 16 vCPUs, summing to 7.5 min.", "r²SCAN+U single point with band energies, 2 runs (15 atoms, 1,152 k-points, spin-polarised): 28 s (bands at 9 k-points) and 38 s (bands at 131 k-points) on 16 vCPUs (Intel Xeon).", "Together these used 8.4 vCPU-hours."]}}